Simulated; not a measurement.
{"formula": "Hf5O2", "space_group": "C2/c", "property": "Bader charges", "method": {"name": "r²SCAN, with Bader's analysis of the density", "program": "our DFT code", "known_error": "In our tests on over 100 crystals, our DFT code's and VASP's mean charges of an element differed by 0.01 e in the median, and by about 0.3 e at most, in perchlorates, where our DFT code's match a calculation with all the electrons."}, "notes": ["Sites are numbered by element in the order of the structure's list, and are given only where an element's atoms differ by 0.05 e or more.", "A Bader charge is not an oxidation state: in a salt it's usually smaller, and in an alloy it also counts how the atoms share the space.", "Our own script averages the atoms' charges, and gives any maximum of the density on a bond between two like atoms of a non-metal or metalloid to those atoms.", "Electrons between the atoms, as in an electride, count as an atom's unless the density has a maximum there.", "The values leave out spin–orbit coupling."], "structure": {"cell": {"a": 14.016, "b": 5.618, "c": 6.007, "beta": 104.7}, "sites": [["Hf", "4e", 0, 0.0914, 0.25], ["Hf", "8f", 0.102, 0.4164, 0.9499], ["Hf", "8f", 0.1993, 0.0847, 0.6543], ["O", "8f", 0.1514, 0.2465, 0.3008]], "relaxed_in": "r²SCAN", "starting_structure": "a calculated one from the Alexandria database"}, "values": {"mean_charges_e": {"Hf": 0.6, "O": -1.51}, "charges_of_unlike_sites_e": {"Hf1": 0.45, "Hf2": 0.5, "Hf3": 0.79}, "mean_basin_volumes_Å3": {"Hf": 18.9, "O": 9.9}}, "ground_state": {"method": "r²SCAN", "program": "our DFT code", "energy_above_hull_meV_per_atom": 24, "magnetic_order": "none"}, "run_times": {"this_property": ["Our DFT code, r²SCAN single point with Bader charges (14 atoms, 420 k-points): 44 s on 16 vCPUs (AMD EPYC)."]}}